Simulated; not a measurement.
{"formula": "Sc8GaS4", "space_group": "I4/m", "property": "optical response and colour of a metal", "method": {"name": "r²SCAN", "program": "dft", "known_error": "In our tests on 21 metals, its reflectance near 633 nm missed the measured one by 4 percentage points in the median, but by 19 to 28 in copper, TiN and AuAl₂, and in an earlier test by 38 in VN."}, "notes": ["The spectrum is that of independent particles, without local fields or spin–orbit coupling. The free electrons' damping isn't calculated, but taken as 0.1 eV. The transitions between bands are smeared by 0.1 eV, and their lifetimes, which would smooth peaks and dips, are left out.", "A reflectance is a flat surface's at normal incidence, and the colour is that of its mirror reflection in daylight. They and ε are means over polarisations. The film is free-standing and has that mean ε, and the sunlight is AM1.5G. The sphere is far smaller than the wavelength, and a value for a range is a mean over photon energy.", "The lowest plasmon is taken as the first energy at which ε₁ rises through zero with an ε₂ under 2, or under 5 if that zero is sharp. The strongest peak of energy loss can lie far higher. Over 8 eV ε₁ often grazes zero, so the plasmon can be many eV wide, and another zero could have counted. Its energy hasn't been tested against measurement."], "structure": {"cell": {"a": 12.053, "c": 3.594}, "sites": [["Sc", "8h", 0.049, 0.345, 0], ["Sc", "8h", 0.3402, 0.3781, 0], ["Ga", "2a", 0, 0, 0], ["S", "8h", 0.1553, 0.6932, 0]], "relaxed_in": "r²SCAN", "starting_structure": "a calculated one from the Alexandria database"}, "values": {"unscreened_plasma_energy_of_free_electrons_eV": 2.01, "least_unscreened_plasma_energy_over_polarisations_eV": 1.8, "polarisation_of_plasmon_and_onset": "along c", "lowest_plasmon_eV": 16.91, "interband_onset_eV": null, "reflectance_percent": {"450 nm": 42, "550 nm": 43, "633 nm": 47, "650 nm": 47}, "permittivity_at_633_nm": {"ε1": -0.01, "ε2": 13}, "interband_ε2": {"0.5 eV": 45, "0.75 eV": 50, "1 eV": 32, "1.25 eV": 24, "1.5 eV": 16, "2 eV": 13, "3 eV": 8.7, "5 eV": 5.3}, "plasmonic_quality_−ε1/ε2_at_633_nm": 0.0, "colour_CIELAB": {"L*": 72, "a*": 3, "b*": 3, "C*": 4}, "sunlight_absorbed_by_an_opaque_piece_percent": 49, "daylight_through_a_10_nm_film_percent": 37, "width_of_hyperbolic_range_eV": 0.0, "absorption_of_a_small_sphere_in_water_um2_per_um3": {"400 to 700 nm": 22, "700 to 1350 nm": 7.5}, "mean_interband_ε2_from_800_to_2500_nm": 34}, "ground_state": {"method": "r²SCAN", "program": "dft", "energy_above_hull_meV_per_atom": 110, "magnetic_order": "none"}, "notes_on_the_results": {"notes": ["The free electrons' plasma energy is 2.01 eV (1.8 across c and 2.4 along c). The plasmon is given for light polarised along c, where the crystal conducts best. That polarisation's ε₁ first rises through zero at 0.37 eV, but with an ε₂ of 28 that is too damped to count as a plasmon. The lowest zero that is sharp, or has little loss, is the plasmon at 16.91 eV.", "Up to 8 eV, the mean ε₂ of the transitions between bands has a local peak of 52 at 0.7 eV. For light polarised along c, the ε₂ of the transitions between bands is already over 1 at 0.3 eV, the lowest energy that is looked at, so no onset is given. A clear window, in which it stays under 1 just above the plasmon, is looked for only where the plasmon lies under 5 eV.", "At 633 nm, by axis, ε is −0.27 + 13i across c and 0.51 + 13i along c.", "The absorption of a small sphere of it in water has no strong, clear peak between 0.5 and 5 eV, but rises to 72 μm² per μm³ by 5 eV. The sphere's plasmon needs ε₁ near −3.5 and a small ε₂.", "From 2.75 eV to 3.47 eV, ε₁ is negative for one polarisation and positive for another, and that is the widest of several such stretches. But to count as hyperbolic it has to be larger in size than ε₂ in both, and no such range is 0.05 eV wide. Within that stretch it comes nearest at 2.94 eV, where ε is 0.70 + 8.4i across c and −0.78 + 9.8i along c."]}, "run_times": {"this_property": ["r²SCAN single point with independent-particle optics (13 atoms, 324 k-points, 162-point k-mesh for the optics, 179 bands, k·p interpolation between the k-points): 37 s on 16 vCPUs (Intel Xeon)."]}}